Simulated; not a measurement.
{"material": "amorphous Hf₄₅Si₃₄Al₁₁Y₁₀ oxide", "nominal_atomic_percent": {"Al": 3.8, "Hf": 15.54, "O": 65.46, "Si": 11.74, "Y": 3.45}, "how_its_cells_were_made": "The learned potential PET-MAD-S 1.6 cooled 6 melts of about 101 atoms (starting temperature 4000 to 4500 K) at 89 to 99 K/ps, with its pressure corrected to DFT's, to 45% of their starting temperature, and then to 300 K in a few ps. VASP, in r²SCAN+rVV10 without spin, then relaxed each glass's atoms and volume at 0 K. Springs kept the hot anions from pairing. So fast a quench leaves more disorder than a real glass has, and the composition may really crystallise or unmix.", "cell": "Number 4 of 6. One cell's values scatter about the glass's.", "atoms_in_the_cell": {"Al": 5, "Hf": 16, "O": 68, "Si": 12, "Y": 3}, "structure": {"method": "A learned potential's quench, last relaxed in r²SCAN+rVV10 by our DFT code.", "cubic_cell_side_angstrom": 10.828, "positions_angstrom": {"Al": [[6.42, 8.64, 1.56], [10.65, 2.95, 4.8], [1.9, 3.96, 6.25], [5.77, 6.55, 3.34], [0.38, 2.15, 10.1]], "Hf": [[1.5, 3.5, 1.83], [3.88, 2.43, 10.55], [4.06, 8.45, 9.68], [9.55, 10.66, 5.68], [2.2, 6.36, 3.96], [4.48, 6.94, 6.44], [0.9, 9.53, 10.09], [4.54, 3.84, 3.27], [5.26, 5.49, 10.8], [6.63, 9.0, 7.59], [7.94, 8.16, 4.45], [9.42, 5.55, 3.5], [7.85, 1.66, 7.67], [10.53, 8.41, 2.34], [7.58, 2.49, 4.05], [10.32, 0.85, 2.31]], "O": [[6.41, 7.6, 6.04], [3.78, 1.66, 3.76], [10.43, 8.38, 8.83], [8.99, 7.18, 10.61], [7.45, 1.15, 9.84], [7.93, 7.41, 8.14], [2.59, 9.5, 0.42], [5.67, 2.72, 7.51], [5.09, 5.44, 2.12], [4.4, 6.3, 4.5], [10.8, 3.45, 6.48], [1.88, 2.84, 10.66], [0.67, 7.73, 0.56], [9.98, 5.6, 7.71], [8.46, 1.63, 2.44], [4.09, 0.93, 1.04], [8.34, 3.62, 7.45], [1.32, 5.9, 9.46], [4.63, 8.65, 7.53], [10.48, 2.29, 0.92], [0.33, 6.64, 3.27], [2.01, 3.82, 7.98], [5.68, 5.28, 6.94], [8.87, 3.86, 4.66], [9.21, 9.68, 3.77], [3.1, 6.23, 7.74], [8.82, 7.45, 2.61], [3.47, 10.1, 2.85], [8.74, 5.03, 1.62], [10.17, 3.17, 9.15], [1.65, 1.29, 2.37], [6.21, 0.28, 7.46], [0.05, 3.86, 3.3], [1.73, 2.48, 5.22], [2.59, 4.5, 3.44], [6.21, 8.31, 3.27], [3.54, 3.28, 1.64], [9.47, 0.7, 7.48], [7.81, 1.3, 5.61], [3.23, 6.84, 0.01], [0.27, 9.29, 6.1], [1.31, 5.29, 1.13], [5.8, 9.72, 9.57], [7.32, 5.06, 10.43], [10.47, 10.07, 1.12], [3.7, 3.94, 5.89], [7.27, 5.99, 4.07], [4.09, 1.17, 8.98], [9.27, 6.85, 5.24], [5.95, 3.46, 4.98], [0.98, 9.31, 3.56], [2.25, 10.75, 5.22], [6.76, 6.98, 1.05], [2.87, 7.62, 2.52], [8.22, 9.53, 9.32], [7.28, 10.02, 0.95], [6.3, 3.01, 2.54], [4.79, 8.69, 0.97], [1.45, 5.6, 5.72], [3.98, 1.26, 6.32], [5.62, 3.36, 10.75], [5.34, 6.94, 9.44], [2.45, 8.01, 5.48], [3.76, 4.52, 9.74], [0.67, 0.53, 9.6], [2.19, 8.65, 8.81], [8.01, 9.46, 6.12], [10.3, 1.27, 4.39]], "Si": [[7.13, 10.41, 10.23], [1.64, 6.48, 0.15], [3.37, 8.92, 1.74], [2.9, 1.36, 5.15], [2.59, 5.07, 8.78], [8.93, 8.03, 9.24], [3.24, 0.81, 2.38], [1.54, 9.33, 5.06], [4.89, 1.24, 7.62], [5.21, 3.84, 6.38], [9.96, 3.98, 7.78], [8.06, 6.12, 0.59]], "Y": [[0.89, 7.22, 7.34], [7.61, 2.96, 0.7], [7.91, 5.76, 6.6]]}}, "density": {"method": "The volume that VASP's r²SCAN+rVV10 gave after the learned potential's quench.", "known_error": "It was 4% from the measured density (root mean square) in 45 oxide glasses and dense films.", "g_per_cm3": 6.13}, "thermal_conductivity": {"method": "Calculated by the harmonic theory of Allen and Feldman, in r²SCAN+rVV10 without spin, by our plane-wave PAW DFT code. That relaxed the cell's atoms again at its volume, to 0.003 eV/Å, and found its force constants by perturbation theory, at 500 eV and Γ. They were interpolated to 4×4×4 wavevectors, with the long-ranged forces of the Born charges. A mode's diffusivity sums its couplings to the others by the heat flux, and we gave that sum's delta function a Gaussian's standard deviation of 1.3 meV, which is four spacings of the lower half of the modes. The modes have Bose–Einstein statistics, and the structure is frozen at every temperature. Anharmonicity, the long free paths of sound waves, any electrons' heat and a film's interfaces are left out.", "known_error": "It usually reads low, and it failed its check on films. For about 55 bulk oxide glasses at room temperature, it gave a median 0.8 of the measured value, and 0.65 to 1.1 for eight in ten. About a quarter of those were measured as diffusivities, which we multiplied by our own heat capacities. For 19 oxide and nitride films the median was 0.8 too, but that range was 0.5 to 1.6, and it predicted the changes between one laboratory's films no better than assuming none. In–Zn and In–Ga–Zn oxides read 0.45 to 0.75, and no oxide of Hf or Zr could be checked. Other temperatures are nearly unchecked, and the cold values can be much lower still, as Si₃N₄'s was at 100 K.", "at_300_k_w_per_m_k": 0.714, "along_x_y_and_z_at_300_k_w_per_m_k": [0.713, 0.687, 0.742], "by_temperature_w_per_m_k": {"100 K": 0.333, "150 K": 0.472, "200 K": 0.578, "250 K": 0.656, "300 K": 0.714, "400 K": 0.789, "500 K": 0.833, "600 K": 0.86}}, "dielectric_response": {"method": "Perturbation theory in r²SCAN+rVV10 by our DFT code, on a shifted 2×2×2 mesh, with the ions' part from the harmonic modes at Γ. One soft mode can dominate that part in a cell.", "known_error": "These weren't themselves checked against measurements. In 356 oxide cells both constants were a median 2% above those of a method in VASP, whose static constant erred by about 25% against measured oxides. That one was 1.6 to 1.8 times too high for five of nine films with much La or Zr, and only 0.4 to 0.6 of the four highest measured constants, those of Nb₂O₅, SrTa₂O₆, LaLuO₃ and a bismuth borate.", "electronic_dielectric_constant": 3.43, "static_dielectric_constant": 12.8, "mean_born_charges_e": {"Al": 2.91, "Hf": 4.66, "O": -2.09, "Si": 3.44, "Y": 3.85}}, "run_times": ["r²SCAN+rVV10 relaxation, perturbation theory with a field and Allen–Feldman sums in our DFT code (104 atoms): 740 s on 16 vCPUs (AMD EPYC)."]}